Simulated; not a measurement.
{"formula": "CuZn4", "space_group": "Cm", "property": "optical response and colour of a metal", "method": {"name": "r²SCAN", "program": "dft", "known_error": "In our tests on 21 metals, its reflectance near 633 nm missed the measured one by 4 percentage points in the median, but by 19 to 28 in copper, TiN and AuAl₂, and in an earlier test by 38 in VN."}, "notes": ["The spectrum is that of independent particles, without local fields or spin–orbit coupling. The free electrons' damping isn't calculated, but taken as 0.1 eV. The transitions between bands are smeared by 0.1 eV, and their lifetimes, which would smooth peaks and dips, are left out.", "A reflectance is a flat surface's at normal incidence, and the colour is that of its mirror reflection in daylight. They and ε are means over polarisations. The film is free-standing and has that mean ε, and the sunlight is AM1.5G. The sphere is far smaller than the wavelength, and a value for a range is a mean over photon energy. The dip is the lowest clear local minimum from 390 to 750 nm, and its place is only rough.", "r²SCAN puts the filled d bands of Cu too high, so any transitions from them begin too low, in a true metal by some tenths of an eV.", "The lowest plasmon is taken as the first energy at which ε₁ rises through zero with an ε₂ under 2, or under 5 if that zero is sharp. The strongest peak of energy loss can lie far higher. Over 8 eV ε₁ often grazes zero, so the plasmon can be many eV wide, and another zero could have counted. Its energy hasn't been tested against measurement.", "The remaining notes are on the crystal's structure and ground state.", "Another structure of this formula, one from Alexandria in space group I4/m, lies 6 meV per atom below the crystal."], "values": {"unscreened_plasma_energy_of_free_electrons_eV": 7.59, "least_unscreened_plasma_energy_over_polarisations_eV": 6.64, "polarisation_of_plasmon_and_onset": "in the direction in which the crystal conducts best", "lowest_plasmon_eV": 12.52, "interband_onset_eV": null, "reflectance_percent": {"450 nm": 66, "550 nm": 63, "633 nm": 74, "650 nm": 74}, "permittivity_at_633_nm": {"ε1": -17, "ε2": 20}, "dip_in_reflectance": {"wavelength_nm": 520, "reflectance_percent": 59}, "interband_ε2": {"0.5 eV": 42, "0.75 eV": 46, "1 eV": 41, "1.25 eV": 23, "1.5 eV": 24, "2 eV": 18, "3 eV": 15, "5 eV": 3.8}, "plasmonic_quality_−ε1/ε2_at_633_nm": 0.87, "colour_CIELAB": {"L*": 84, "a*": 8, "b*": 0, "C*": 8}, "sunlight_absorbed_by_an_opaque_piece_percent": 26, "daylight_through_a_10_nm_film_percent": 23, "width_of_hyperbolic_range_eV": 0.0, "absorption_of_a_small_sphere_in_water_um2_per_um3": {"400 to 700 nm": 13, "700 to 1350 nm": 3.2}, "mean_interband_ε2_from_800_to_2500_nm": 35}, "structure": {"cell": {"a": 8.58, "b": 4.08, "c": 5.021, "beta": 125.15}, "sites": [["Cu", "2a", 0, 0, 0], ["Zn", "2a", 0.0308, 0, 0.5249], ["Zn", "2a", 0.3269, 0, 0.1007], ["Zn", "2a", 0.3811, 0, 0.6542], ["Zn", "2a", 0.6789, 0, 0.33]], "relaxed_in": "r²SCAN", "starting_structure": "a calculated one from the Alexandria database"}, "ground_state": {"method": "r²SCAN", "program": "dft", "energy_above_hull_meV_per_atom": 52, "magnetic_order": "none"}, "notes_on_the_results": {"notes": ["The free electrons' plasma energy is 7.59 eV (8.4 along b, 7.6 at 14° from a and 6.6 at 49° from c). The plasmon is given for light polarised in the direction in which the crystal conducts best. With the transitions between bands, the lowest plasmon lies at 12.52 eV, where that polarisation's ε₁ rises through zero and ε₂, with the free electrons' part, is 0.92.", "Up to 8 eV, the mean ε₂ of the transitions between bands has a local peak of 21 at 2.6 eV. For light polarised in the direction in which the crystal conducts best, the ε₂ of the transitions between bands is already over 1 at 0.3 eV, the lowest energy that is looked at, so no onset is given. A clear window, in which it stays under 1 just above the plasmon, is looked for only where the plasmon lies under 5 eV.", "At 633 nm, depending on the polarisation, the reflectance runs from 71 to 76%, a contrast of 5 points.", "The absorption of a small sphere of it in water has no strong, clear peak between 0.5 and 5 eV, but rises to 103 μm² per μm³ by 5 eV. The sphere's plasmon needs ε₁ near −3.5 and a small ε₂."]}, "run_times": {"this_property": ["r²SCAN single point with independent-particle optics (5 atoms, 864 k-points, 432-point k-mesh for the optics, 58 bands, k·p interpolation between the k-points): 94 s on 4 vCPUs (Intel Xeon)."]}}